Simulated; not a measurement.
{"property": "formation energy and charge levels of a defect in a 2D semiconductor or insulator", "host": "monolayer SnS₂ (1T)", "formula": "SnS2", "defect": "Sb on a site of Sn", "symbol": "Sb_Sn", "series": ["Atoms on a site of Sn, in monolayer SnS₂, with what is put in changing", "Monolayers with Sb on the site of a cation, with the host changing"], "method": "Plane-wave PAW DFT in our DFT code, on a free-standing monolayer that repeats only in its plane, with no symmetry and no vibrations. r²SCAN+rVV10 made 39 rough relaxations in a cell of 36 sites at one k-point, from different sites, remade bonds, random moves and net spins, and from the lowest neutral shapes among 120 relaxations in the learned potential PET-MAD and in another. r²SCAN+rVV10 relaxed the lowest few at each charge in the main cell of 108 sites at Γ, and HSE06, which has no dispersion here, relaxed the lowest few of those, and each charge's shape at the next. r²SCAN+rVV10 also tried HSE06's lowest. rev-vdW-DF2 relaxed only r²SCAN+rVV10's lowest, or failing that HSE06's. Each of these three functionals has its own lattice, which is held. Forces were brought under 0.025 eV/Å. The charges from −2 to +2 were tried. The screened hybrid is a single point on HSE06's structure. It is r²SCAN with a share of exact exchange that follows the sheet's calculated screening, from 13% at short range to 100% at long range. Spin–orbit coupling is only in the values that name it, which are single points with any moment along the normal. Each listed charge's lowest state in the main cell was tested by our DFT code's search for lower electronic states. A charged cell is corrected to a lone defect by our own form of the dielectric-slab correction (after Komsa and others, Phys. Rev. X 4, 031044), with r²SCAN+rVV10's static polarisabilities and the far atoms' potentials.", "lab_check_and_known_error": "This kind missed its lab check for levels, sites and ionisation energies, and passed it for the type of doping. The levels were measured by tunnelling in Mo and W dichalcogenides on substrates, while these sheets are free, and are themselves uncertain by 0.1 to 0.35 eV. With spin–orbit shifts added, HSE06's one-electron levels missed 21 measured depths by 0.30 eV on average (14% of the gap, against a mark of 10%), mostly by being shallower, and ordered 87% of clearly different pairs rightly. Its charge transition levels missed 12 by 0.29 eV (15%), the screened hybrid's by 0.27 (14%), and both ordered only 55% rightly. HSE06 had the measured type of doping in 24 of 26 cases, and the site, shape or spin in 10 of 14, some of them measured on thicker crystals, and two hosts' ionisation energies missed by 3% on average. Before doubtful measurements were set aside those were 25 of 29, 10 of 15 and, for three hosts, 6%. No formation energy was checked against a measurement. In r²SCAN+rVV10, and mostly in Mo and W dichalcogenides, a cell about twice as large moved formation energies and levels by 0.02 eV on average (under 1% of the mean energy or gap), though a shallow carrier's can move by 0.2. In that functional VASP repeated 49 formation energies to 0.02 eV on average (0.7% of their mean size), and 99 levels to under 0.01 eV (0.3% of the gap). In 59 cases from across this kind, a search with three times the starts found an HSE06 state that was over 0.1 eV lower (4% of a typical gap) at 10 of 195 charges, by up to 0.85 eV, though at none in a Mo or W dichalcogenide.", "definitions": "A defect counts as named while its guests stay near their sites and no other atom leaves its own by most of a bond. Other defects of the same atoms, such as swaps, weren't searched in full. Charge transition levels are thermodynamic, between the lowest shapes and spins found at each charge, and include the weakly screened energy of charging a sheet in vacuum. Of the band gaps, only the screened hybrid's and G₀W₀'s have that energy too, so a level just beyond another method's edge (a negative depth) can be inside a free sheet's gap. The screened hybrid's depths can be a few tenths of an eV too large, as its gap is mostly wider than G₀W₀'s and lacks spin–orbit coupling. A substrate or a dielectric would narrow the gap, and make donors and acceptors shallower. A carrier spreads over the cell if its mean weight on the outer half of the atoms is over 60% of that on all. A charge that is only such a carrier isn't counted, and a method that doesn't hold a charge has no value for its levels. A defect that is positive at mid-gap acts as a donor, and one that is negative as an acceptor, while a neutral one may still be a deep trap. There two charges are given where a level lies within 0.1 eV, and a neutral defect's spread carrier counts as given up. The screening length is 2π times the in-plane polarisability. One-electron levels are Kohn–Sham eigenvalues above that method's valence band, aligned by the far atoms with no charge correction. They're among the ten bands on either side of the last filled one, less those that spread over the cell. Without spin or spin–orbit coupling each holds two electrons. HSE06's solid reservoirs have r²SCAN+rVV10's cells, which are scaled to its own minimum unless they hold layers, chains or molecules. In a limit that is rich in one of the host's elements, the monolayer sets the other's, and no further compound is considered. A method in which the monolayer is unstable against its elements has no such limits. Heights count from the bent sheet, and nearest atoms are in Å from the defect's middle, with z along the normal. Moments are Hirshfeld's. A small v is a vacancy.", "notes": ["At the charge +2, r²SCAN+rVV10 didn't hold a further hole at the defect.", "At the charge -2, r²SCAN+rVV10 didn't hold a further electron at the defect."], "host_values": {"lattice_constants_Å": {"HSE06": [3.66], "r²SCAN+rVV10": [3.655], "rev-vdW-DF2": [3.683]}, "bonds_in_HSE06_Å": {"Sn–S": [2.56]}, "band_gap_eV": {"HSE06": 2.52, "screened hybrid": 3.58, "r²SCAN+rVV10": 1.95, "rev-vdW-DF2": 1.48, "r²SCAN+rVV10 with spin–orbit coupling": 1.96, "G₀W₀ from r²SCAN, on HSE06's structure": 3.38}, "valence_band_from_the_vacuum_eV": {"HSE06": -7.44, "screened hybrid": -8.03, "r²SCAN+rVV10": -7.11, "rev-vdW-DF2": -6.95, "r²SCAN+rVV10 with spin–orbit coupling": -7.11}, "static_screening_length_in_r²SCAN+rVV10_Å": 46.2, "carriers_trapped_by_the_perfect_sheet": {"about": "In the same cells and methods, the sheet with no defect was searched for a pair of holes or of electrons that traps itself, from joined atoms and broken bonds, and in HSE06 for a single carrier, from a few distortions. A positive depth means that they are lower trapped than in the band, and a negative one that the state is metastable. No barrier to trapping was calculated, and none of this was checked against a measurement.", "states": [{"carriers": "two holes", "structure_in_HSE06": "Of the host's atoms, these have drawn together: S–S from 3.66 to 2.11 Å. Of the host's atoms, these have drawn apart: S–Sn from 2.56 to 3.73 Å and S–Sn from 2.56 to 3.74 Å. The sheet bends by 0.2 Å across the cell.", "transition": "(+2/0)", "above_the_valence_band_eV": {"HSE06": 0.08, "screened hybrid": 0.51, "r²SCAN+rVV10": -0.37}}]}, "formation_energy_eV_per_formula_unit": {"HSE06": -1.36, "r²SCAN+rVV10": -1.38, "rev-vdW-DF2": -1.11}}, "formation_energy_when_neutral_eV": {"from solid Sb (R-3m) and α-Sn": {"HSE06": 1.28, "r²SCAN+rVV10": 1.28, "rev-vdW-DF2": 1.04}, "on the two limits": "They are lower bounds, since a guest's own compounds with the host's elements may form first, which can raise them by several eV.", "Sn-rich, with Sb from solid Sb (R-3m)": {"HSE06": 1.28, "r²SCAN+rVV10": 1.28, "rev-vdW-DF2": 1.04}, "S-rich, with Sb from solid Sb (R-3m)": {"HSE06": -0.08, "r²SCAN+rVV10": -0.1, "rev-vdW-DF2": -0.07}}, "charge_with_the_Fermi_level_at_mid_gap": {"HSE06": "+1", "screened hybrid": "+1", "r²SCAN+rVV10": "+1 or 0", "rev-vdW-DF2": "+1 or 0"}, "charges_stable_within_the_gap": {"HSE06": [1, 0, -1], "screened hybrid": [1, 0, -1]}, "charge_transition_levels": [{"transition": "(+1/0)", "from_the_vacuum_eV": {"HSE06": -5.99, "screened hybrid": -6.06, "r²SCAN+rVV10": -6.07, "rev-vdW-DF2": -6.27, "r²SCAN+rVV10 with spin–orbit coupling": -6.07}, "above_the_valence_band_eV": {"HSE06": 1.45, "screened hybrid": 1.96, "r²SCAN+rVV10": 1.04, "rev-vdW-DF2": 0.68, "r²SCAN+rVV10 with spin–orbit coupling": 1.04}, "below_the_conduction_band_eV": {"HSE06": 1.08, "screened hybrid": 1.62, "r²SCAN+rVV10": 0.91, "rev-vdW-DF2": 0.8, "r²SCAN+rVV10 with spin–orbit coupling": 0.91}}, {"transition": "(0/-1)", "from_the_vacuum_eV": {"HSE06": -5.44, "screened hybrid": -5.46, "r²SCAN+rVV10": -5.44, "rev-vdW-DF2": -5.66, "r²SCAN+rVV10 with spin–orbit coupling": -5.44}, "above_the_valence_band_eV": {"HSE06": 2.0, "screened hybrid": 2.56, "r²SCAN+rVV10": 1.67, "rev-vdW-DF2": 1.29, "r²SCAN+rVV10 with spin–orbit coupling": 1.67}, "below_the_conduction_band_eV": {"HSE06": 0.52, "screened hybrid": 1.02, "r²SCAN+rVV10": 0.28, "rev-vdW-DF2": 0.2, "r²SCAN+rVV10 with spin–orbit coupling": 0.28}}], "agreement_of_the_methods": "HSE06, r²SCAN+rVV10 and rev-vdW-DF2 agree on the sign of the formation energy from the elements, and span 0.24 eV, or 19% of the largest. HSE06, screened hybrid, r²SCAN+rVV10 and rev-vdW-DF2 agree on its charge at mid-gap, though a level lies close to there. From the vacuum, the 4 functionals' (+1/0) levels span 0.28 eV, or 11% of HSE06's gap. From the vacuum, the 4 functionals' (0/-1) levels span 0.22 eV, or 9% of HSE06's gap.", "states": [{"charge": 1, "method": "HSE06", "net_spin_μB": 0, "structure": "One Sb lies on a site of Sn, with 6 S at 2.51 Å.", "Bader_charges_e": ["Sb +1.80"], "one_electron_levels_in_the_gap_eV": {"HSE06": ["2.13: empty, 71% on S, 15% on Sb, 14% on Sn"], "r²SCAN+rVV10 with spin–orbit coupling": ["1.52 (×2): empty"]}, "charge_correction_eV": 0.6, "nearest_atoms": ["Sb 0.00 0.00 0.00", "S 0.00 2.06 1.44", "S 1.78 1.03 -1.45", "S -1.78 -1.03 1.44", "S 0.00 -2.06 -1.45", "S 1.78 -1.03 1.44", "S -1.78 1.03 -1.44", "Sn 1.84 -3.19 0.00", "Sn -1.85 3.20 0.00", "Sn 3.69 0.00 0.00", "Sn 1.84 3.20 0.00", "Sn -1.85 -3.19 0.00", "Sn -3.69 0.00 0.00"]}, {"charge": 0, "method": "HSE06", "net_spin_μB": 1, "structure": "One Sb lies on a site of Sn, with 6 S at 2.61 Å.", "largest_moments_μB": ["Sb 0.16", "S 0.12", "S 0.12", "S 0.12", "S 0.11", "S 0.11", "S 0.11"], "Bader_charges_e": ["Sb +1.54"], "one_electron_levels_in_the_gap_eV": {"HSE06": ["1.35: up, filled, 75% on S, 18% on Sb, 7% on Sn", "2.04: down, empty, 72% on S, 16% on Sb, 12% on Sn"], "r²SCAN+rVV10 with spin–orbit coupling": ["1.19: filled", "1.50: empty"]}, "nearest_atoms": ["Sb 0.00 0.00 0.02", "S 0.00 -2.16 -1.45", "S 1.87 1.08 -1.45", "S -1.87 1.08 -1.45", "S 1.87 -1.08 1.49", "S -1.88 -1.08 1.48", "S 0.00 2.17 1.49", "Sn -1.84 3.18 0.02", "Sn 1.84 -3.18 0.02", "Sn 3.67 0.00 0.02", "Sn 1.83 3.18 0.02", "Sn -1.84 -3.18 0.01", "Sn -3.67 0.00 0.01"]}, {"charge": -1, "method": "HSE06", "net_spin_μB": 0, "structure": "One Sb lies on a site of Sn, with 6 S at 2.71 Å.", "Bader_charges_e": ["Sb +1.37"], "one_electron_levels_in_the_gap_eV": {"HSE06": ["1.33: filled, 76% on S, 16% on Sb, 7% on Sn"], "r²SCAN+rVV10 with spin–orbit coupling": ["1.23 (×2): filled"]}, "charge_correction_eV": 0.6, "nearest_atoms": ["Sb 0.00 0.00 0.01", "S 0.00 -2.26 -1.49", "S 1.96 1.13 -1.49", "S -1.96 1.13 -1.49", "S 1.96 -1.13 1.50", "S -1.97 -1.13 1.51", "S 0.00 2.28 1.51", "Sn -1.83 3.17 0.01", "Sn -3.66 0.00 0.01", "Sn 1.83 -3.17 0.01", "Sn 3.66 0.00 0.00", "Sn 1.83 3.17 0.00", "Sn -1.83 -3.17 0.01"]}], "run_times": ["r²SCAN+rVV10 single point in our DFT code (36 atoms): 12 s on 4 vCPUs (AMD EPYC).", "r²SCAN+rVV10 rough relaxations of the search, up to eight in turn, in our DFT code, 12 runs (36 atoms): 33 to 892 s each on 4 vCPUs (AMD EPYC, Intel Xeon).", "relaxations with a learned potential, and not DFT (36 atoms): 10 s on one shared H100.", "relaxations with the learned potential PET-MAD, and not DFT (36 atoms): 55 s on 16 vCPUs (AMD EPYC).", "r²SCAN+rVV10 single point in our DFT code, 5 runs (108 atoms): 27 to 78 s each on 16 vCPUs (AMD EPYC).", "r²SCAN+rVV10 relaxation in our DFT code, 5 runs (108 atoms): 60 to 272 s each on 16 vCPUs (AMD EPYC, Intel Xeon).", "HSE06 single point in our DFT code (108 atoms): 14 s on one H100.", "HSE06 relaxation in our DFT code, 3 runs (108 atoms): 141 to 208 s each on 16 vCPUs (AMD EPYC).", "HSE06 relaxation in our DFT code, 2 runs (108 atoms): 12 to 17 s each on one H200.", "HSE06 search for a lower electronic state in our DFT code, 2 runs (108 atoms): 28 to 31 s each on one H200.", "r²SCAN+rVV10 search for a lower electronic state in our DFT code, 3 runs (108 atoms): 116 to 211 s each on 16 vCPUs (AMD EPYC).", "screened hybrid single point in our DFT code (108 atoms): 26 s on one H200.", "screened hybrid single point with a search for a lower electronic state in our DFT code, 2 runs (108 atoms): 31 to 70 s each on one H200.", "rev-vdW-DF2 single point in our DFT code (108 atoms): 23 s on 16 vCPUs (AMD EPYC).", "rev-vdW-DF2 relaxation with a search for a lower electronic state in our DFT code, 3 runs (108 atoms): 55 to 104 s each on 16 vCPUs (AMD EPYC).", "r²SCAN+rVV10 spin–orbit single point in our DFT code (108 atoms): 13 s on one H200.", "r²SCAN+rVV10 spin–orbit single point with a search for a lower electronic state in our DFT code, 3 runs (108 atoms): 10 to 24 s each on one H100.", "HSE06 search for a lower electronic state in our DFT code (108 atoms): 31 s on one H100.", "screened hybrid single point with a search for a lower electronic state in our DFT code (108 atoms): 42 s on one H100."]}